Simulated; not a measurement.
{"formula": "YAuOSe", "space_group": "Cmme", "property": "band gap", "method": {"name": "HSE06, without phonons or spin–orbit coupling, but for the values that name the coupling", "program": "dft", "known_error": "In our tests on 150 semiconductors to which it gave 1 to 4 eV, HSE06 missed the measured gap by 0.3 eV on average, and was up to about 1 eV too narrow in ionic ones."}, "notes": ["HSE06's band edges were sought on its k-mesh, at points where the ground state's bands lie at or near their edges, and where its own levels pointed to a narrower gap. So a place that symmetry doesn't fix is usually taken from those bands, and is only rough.", "The change that spin–orbit coupling makes to the gap is from HSE06 made self-consistent with it.", "In our tests on 16 gaps under 4 eV, HSE06 with the coupling was 0.2 eV narrower than measured on average, and it can be 1 eV narrower in an ionic crystal.", "Coordinates of k are in the reciprocal axes of the conventional cell."], "values": {"band_gap_eV": 1.26, "gap_type": "indirect, but nearly direct", "valence_top_at": "zone-boundary point k = (0, 1, 0)", "conduction_bottom_at": "near k = (0.86, 0, 0)", "least_direct_gap_eV": 1.28, "least_direct_gap_at": "zone-boundary point k = (0, 1, 0)", "band_gap_with_spin_orbit_eV": 1.03, "gap_type_with_spin_orbit": "direct, or nearly so", "least_direct_gap_with_spin_orbit_eV": 1.03}, "structure": {"cell": {"a": 5.588, "b": 5.62, "c": 9.58}, "sites": [["Y", "4g", 0, 0.25, 0.3865], ["Au", "4e", 0.25, 0.25, 0], ["O", "4b", 0.25, 0, 0.5], ["Se", "4g", 0, 0.25, 0.7799]], "relaxed_in": "r²SCAN", "starting_structure": "a calculated one from the Open Quantum Materials Database"}, "ground_state": {"method": "r²SCAN", "program": "dft", "energy_above_hull_meV_per_atom": 59, "band_gap_eV": 0.83, "band_gap_with_spin_orbit_eV": 0.67, "magnetic_order": "none"}, "notes_on_the_results": {"notes": ["At their nearest, the two edges' k-points lie 0.16 Å⁻¹ apart."]}, "run_times": {"this_property": ["HSE06 single point with band energies, 2 runs (8 atoms): 15 s (30 k-points, bands at 2 k-points) and 36 s (147 k-points, bands at 5 k-points) on 16 vCPUs (Intel Xeon).", "HSE06+SOC single point with band energies (8 atoms, 30 k-points, bands at 2 k-points): 61 s on 16 vCPUs (Intel Xeon).", "Together these used 30 vCPU-minutes."]}}